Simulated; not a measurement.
{"formula": "La2PdAg3Sn4", "space_group": "P-4m2", "property": "plasma frequency and Fermi velocity", "method": {"name": "r²SCAN", "program": "The DFT code and BoltzTraP2 26.3.1", "known_error": "In our tests on 28 metals, its plasma frequencies missed the measured ones by 13% in the median and were mostly too high, most of all in the magnets Fe and FeSn, at 1.7 and 2.6 times the measured."}, "notes": ["BoltzTraP2 interpolated the bands from 1386 irreducible k-points. The sums over the Fermi surface are at 300 K, without spin–orbit coupling. The plasma frequency is Drude's, unscreened. All electrons are taken to have one mean free path λ, which isn't calculated. Correlations that make electrons heavier are left out."], "structure": {"cell": {"a": 4.628, "c": 11.306}, "sites": [["La", "2g", 0, 0.5, 0.2363], ["Pd", "1a", 0, 0, 0], ["Ag", "1b", 0.5, 0.5, 0], ["Ag", "2g", 0, 0.5, 0.6404], ["Sn", "1c", 0.5, 0.5, 0.5], ["Sn", "1d", 0, 0, 0.5], ["Sn", "2g", 0, 0.5, 0.8755]], "relaxed_in": "r²SCAN", "starting_structure": "a calculated one from the Alexandria database"}, "values": {"plasma_frequency_eV": 4.25, "rms_fermi_velocity_1e5_m_per_s": 6.2, "resistivity_times_mean_free_path_1e-16_ohm_m2": 17.9, "lowest_plasma_frequency_eV": 3.3, "highest_plasma_frequency_eV": 4.66, "resistivity_times_mean_free_path_along_best_axis_1e-16_ohm_m2": 15.0, "resistivity_times_mean_free_path_along_worst_axis_1e-16_ohm_m2": 29.2}, "ground_state": {"method": "r²SCAN", "program": "dft", "energy_above_hull_meV_per_atom": 60, "magnetic_order": "none"}, "notes_on_the_results": {"notes": ["The plasma frequency is 4.66 eV in the ab plane and 3.30 along c, with a root mean square of 4.25. On their own k-mesh, these sums have 0.44 states per eV and atom at the Fermi level.", "The resistivity times λ is 15.0 × 10⁻¹⁶ Ω m² in the ab plane and 29.2 along c, with a harmonic mean of 17.9."]}, "run_times": {"this_property": ["r²SCAN single point with band energies (10 atoms, 196 k-points, bands at 40 k-points): 36 s on 4 vCPUs (Intel Xeon).", "r²SCAN single point with band energies, 9 runs (10 atoms, 196 k-points): from 18 s (bands at 92 k-points) to 78 s (bands at 544 k-points) on 16 vCPUs (Intel Xeon), summing to 8.0 min.", "BoltzTraP2, band interpolation and Boltzmann transport, 5 runs (10 atoms, 5 bands): from 3 s (40 irreducible k-points) to 13 s (1,386 irreducible k-points) on 4 vCPUs (AMD EPYC), summing to 29 s.", "Together these used 2.2 vCPU-hours."]}}